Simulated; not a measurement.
{"defect": "a vacancy of O", "passivant": "H and F", "place": "6.4 Å into the amorphous InGaZnO₄ from interface 1, amorphous InGaZnO₄ under amorphous SiO₂", "stack": "amorphous SiO₂ on amorphous InGaZnO₄", "series": ["the passivants of one O vacancy (at O231, a vacancy of O) in a stack of amorphous SiO₂ on amorphous InGaZnO₄, by the passivant", "H and F at the O vacancy of amorphous InGaZnO₄ in a stack of amorphous SiO₂ on amorphous InGaZnO₄, by its depth at interface 1, amorphous InGaZnO₄ under amorphous SiO₂"], "model": "The clean cell has 245 atoms and is 11.0 × 11.0 Å in the plane. It repeats 14 Å of amorphous InGaZnO₄ and 12 Å of amorphous SiO₂, with no vacuum. The periodic stack has 14 Å of amorphous InGaZnO₄ and 12 Å of amorphous SiO₂, with two abrupt interfaces and no hydrogen. Both glasses were melted and quenched together, with walls to keep their cations from mixing, on the learned potential NEP89, and then annealed on the learned potential PET-MAD, while a restraint kept the layers from polarising along the normal. This one was chosen from 8 that r²SCAN relaxed, by their energies, gaps, built-in fields and odd coordinations. r²SCAN aged it by keeping whichever of 644 local disturbances lowered it, and relaxed its atoms and its period at a fixed area. The disorder of so small a cell leaves a built-in field of about 0.6 V/nm in the amorphous SiO₂, in r²SCAN. It is one model of many possible local structures.", "method": "Plane-wave PAW DFT in our DFT code, with waves that fade out about a cutoff of 510 eV and end at 561, the one k-point (¼, ¼, ¼) and 0.01 eV of Gaussian smearing. The meta-GGA r²SCAN and the screened hybrid HSE06 each relaxed all the atoms, at a fixed lattice. The learned potential PET-MAD, which knows no charge, relaxed 50 starts of the bare defect and 104 with the passivant, and proposed their forms. Rough neutral single points, and then the relaxed states' orbitals, suggested which charges could be stable with the Fermi level between about -0.2 and 2.9 eV on HSE06's scale below. No charge past ±4 was tried, nor past ±2 in a cell that differs from the clean one only by an O atom or an added H. r²SCAN relaxed the likeliest forms, and any that were built by rule, with the charge +2, +1 or 0 when bare and +2 or 0 with the passivant. In each charge that the bare defect or the passivated one held, it also relaxed any new form among the lowest two that another learned potential found from those forms and 32 or more distortions. For the bare and the passivated defect that search had two rounds, whose starts and forms are counted together, repeats included. The second had more and other distortions, and handed up to twice as many forms to r²SCAN. In the end, in the model of the images, one Gaussian and its dipole were replaced, unless that gave a lower energy, by three Gaussian charges of either sign, at the defect's centre and 4 Å above and below it, which add up to its own and are fitted to the far atoms' potential. The forms were then ranked again. HSE06 relaxed the lowest of them, and further starts. Each charge's lowest state was then solved again with a free spin and a search for lower electronic states. A charge counts only if it stays at the defect, and its periodic images are removed by this study's own solution of Komsa and Pasquarello's model for layered dielectrics. The single points are only of the charges that HSE06 holds. So small a cell can't show a shallow level. A layer's band edges are calculated apart, in the same functional on a k-mesh, and lined up by the potential at its inner atoms. They are the bulk material's, and lack a thin layer's confinement, though a monolayer's are those of the lone sheet. A crystal's have r²SCAN's shift from spin–orbit coupling, which nothing else has, and a glass's lie in the tails of its bands. No energy has vibrations or temperature.", "known_errors": "Against 10 measured activation energies of H₂'s reaction with dangling bonds and of the H's loss, with zero-point terms, HSE06 was 0.35 eV off on average (16% of their size). That missed our marks, but beat predicting no change between like cases. The others' mean misses were: HISS 0.36 eV (17%), r²SCAN 0.39 eV (18%). At the Si and Ge of a channel, its barriers counted from H₂ in the gas were on average 0.33 eV too low (21%), and its energies to free an H atom 0.48 eV too high (18%). Some of the measured barriers count from H₂ dissolved in the oxide, which could move that first error by 0.1 eV (6%) either way. Those are all in Si, SiGe, SiC or SiO₂, and no other material's, passivant's or step's energy was checked. r²SCAN's anharmonic X–H stretches were on average 2.6% from 12 measured ones, some of them on free surfaces. That failed our check, as it did no better between like cases than predicting no change. Against 10 measured levels of dangling bonds at Si and SiC under SiO₂, HSE06 was 0.58 eV off on average (28% of the gap). That failed our check, as it did no better between like cases than predicting no change. On Si its +1/0 levels were on average 0.31 eV too low (28%), and its 0/−1 levels 0.13 eV too high (12%). On SiC those of a C adatom over a second-layer C, which may not be the measured centre, were 2.01 eV too high (62%). Against 46 measured levels of main-group defects in bulk crystals, placed in the middle of such stacks' channels, HSE06 gave a value for 43, and was 0.13 eV off on average (7% of the gap). That missed our marks, but beat predicting no change between like cases. Against 24 measured levels of transition metals placed likewise, HSE06 was 0.18 eV off on average (13% of the gap). That passed our check. Against 9 measured levels in insulators, which are less surely assigned, HSE06 gave a value for 7, and was 0.54 eV off on average (8% of the insulator's calculated gap), mostly too low. That missed our marks, but beat predicting no change between like cases. Against 36 measured valence offsets at insulators, HSE06 was 0.73 eV off on average (36% of their size), mostly too low. That missed our marks, but beat predicting no change between like cases. HSE06's isotropic hyperfine couplings were a median of 22% from 9 measured ones. That missed our marks, but beat predicting no change between like cases. This stack's HSE06 barrier for holes from amorphous InGaZnO₄ into amorphous SiO₂, as a mean over its interfaces, is 0.81 eV (51%) under one laboratory's measurement. A 4×4 k-mesh moved r²SCAN's formation energies of seven defects by up to 0.03 eV (about 1%) in a stack on Si that is 12 Å wide, and a Si vacancy's by 0.18 eV (about 5%) in one of 11 Å. The search for forms had one round unless the method says two, and it can miss a lower one, above all in a glass. After one round, a harder search put some charge over 0.1 eV lower in r²SCAN in 18 of 70 random defects, by 0.55 eV on average (19% of those formation energies) and up to 1.3. After two, a third round did so in 8 of 50 others, by 0.47 eV on average (23% of those formation energies) and up to 1.0. A state with fewer than two unpaired electrons had our DFT code's light search for lower electronic states, and its standard one lowered none of 180 such states. In 139 defects, VASP's r²SCAN levels on the same structures differed by 0.02 eV on average (0.8% of the first layer's HSE06 gap). In 73 cases drawn at random, a wider search from another seed found a passivated form over 0.1 eV lower in r²SCAN for 21, by up to 3.44 eV (74% of its binding energy). In 69 cases, VASP's r²SCAN binding energy on the same structures differed by 0.03 eV on average (0.5%).", "notes": ["Bare: In r²SCAN charge +2 lies 0.51 eV lower, by its relaxation alone, once the defect has moved to a site nearby, which isn't counted here.", "Bare: No vacancy was annealed. An ionic glass can close up around an ionised one, so charge +2 may reach lower forms, which would raise its levels. In two bulk cells of amorphous IGZO, anneals gained 0.5 to 0.9 eV, though much of that may have been the glass's own ageing.", "Bare: A level within about 1 eV of an edge of amorphous InGaZnO₄ may be that of a carrier which the glass traps by itself, beside the defect.", "Bare: At a level outside the gap of amorphous InGaZnO₄, one of the two charges would in time give its carrier to those bands. It stays at the defect here, since this thin cell's gap is wider or its own atoms hold it.", "With the passivant: Other charges were tried only in r²SCAN, which gave none that HSE06 took up. This cell can't show a shallow level."], "conventions": "Edges, levels and orbitals count from each functional's own valence edge of amorphous InGaZnO₄, where that layer comes nearest to the bare defect. A built-in field makes that edge vary with depth, which moves any energy that changes the charge. A binding energy is what it takes to remove the passivant, and a reaction energy is negative where passivation gives energy off. An energy at an edge or at mid-gap has the Fermi level there in amorphous InGaZnO₄, and each defect in its lowest held charge. Atoms keep their numbers in the clean stack, added ones follow those, and z runs across the layers. Each near atom is at its periodic image nearest the defect, so a bond may cross the cell's edge. An IAO charge is an atom's charge in our DFT code's intrinsic atomic orbitals.", "band_edges_eV": {"HSE06": {"amorphous InGaZnO₄": {"valence": 0.0, "conduction": 2.62}, "amorphous SiO₂": {"valence": -0.36, "conduction": 7.12}}, "HISS": {"amorphous InGaZnO₄": {"valence": 0.0, "conduction": 3.55}, "amorphous SiO₂": {"valence": -0.48, "conduction": 8.07}}, "TASK": {"amorphous InGaZnO₄": {"valence": 0.0, "conduction": 2.47}, "amorphous SiO₂": {"valence": -0.55, "conduction": 7.95}}, "r²SCAN": {"amorphous InGaZnO₄": {"valence": 0.0, "conduction": 1.51}, "amorphous SiO₂": {"valence": -0.35, "conduction": 6.01}}}, "binding_energy_eV": {"against a free H atom and a free F atom": {"with both in charge +2": {"HSE06": 8.19, "HISS": 8.42, "r²SCAN": 8.51}, "at the valence edge": {"HSE06": 8.19, "HISS": 8.42, "r²SCAN": 8.51}, "at mid-gap": {"HSE06": 8.19, "HISS": 8.42, "r²SCAN": 8.51}, "at the conduction edge": {"HSE06": 8.11, "HISS": 7.64, "r²SCAN": 8.51}}}, "reaction_energy_at_mid-gap_eV": {"exchanging atoms with H₂ molecules and F₂ molecules": {"HSE06": -5.15, "HISS": -5.51, "r²SCAN": -5.32}, "from HF": {"HSE06": -2.24, "HISS": -2.47, "r²SCAN": -2.51}}, "effect on the gap of amorphous InGaZnO₄": {"bare, it has a deep level in the gap; with the passivant, it has the charge +2 across the gap, as a fixed charge or an ionised donor": ["HSE06", "HISS"], "bare, it has the charge +2 across the gap, as a fixed charge or an ionised donor; with the passivant, it has the charge +2 across the gap, as a fixed charge or an ionised donor": ["r²SCAN"]}, "lowest_held_charges_as_the_Fermi_level_rises_through_that_gap": {"bare": {"HSE06": ["+2", "0"], "HISS": ["+2", "0"], "TASK": ["+2", "0"], "r²SCAN": ["+2"]}, "passivated": {"HSE06": ["+2"], "HISS": ["+2"], "r²SCAN": ["+2"]}}, "charge_transition_levels_eV": {"bare": {"+2/+1, which are never the lowest together in HSE06": {"HSE06": 3.01, "HISS": 3.62, "TASK": 2.22, "r²SCAN": 2.0}, "+2/0": {"HSE06": 2.58, "HISS": 3.16, "TASK": 1.79, "r²SCAN": 1.65}, "+1/0, which are never the lowest together in HSE06": {"HSE06": 2.15, "HISS": 2.7, "TASK": 1.35, "r²SCAN": 1.29}}, "passivated": "No deep level was found."}, "agreement_of_the_functionals": {"spread_of_the_binding_energy_at_mid-gap": "0.32 eV, or 4% of HSE06's binding energy", "all_give_the_reaction_with_the_elements_one_sign": true, "all_give_one_effect_on_the_gap": false}, "bare_at_mid-gap_in_HSE06": [{"charge": "+2", "net_spin_moment_mu_B": 0, "atoms": [{"atom": "Ga16", "bonds_angstrom": {"O62": 1.822, "O128": 1.83, "O214": 1.863, "O61": 2.016}, "bond_angles_degrees": [97.2, 106.0, 108.0, 112.5, 115.4, 115.5], "iao_charge": 1.07, "iao_charge_in_the_clean_stack": 0.98}, {"atom": "Zn48", "bonds_angstrom": {"O78": 1.929, "O125": 1.96, "O214": 1.978}, "bond_angles_degrees": [101.2, 118.9, 135.0], "iao_charge": 1.51, "iao_charge_in_the_clean_stack": 1.51}, {"atom": "In27", "bonds_angstrom": {"O89": 2.081, "O192": 2.163, "O225": 2.227, "O232": 2.271, "O221": 2.309, "O121": 2.345}, "iao_charge": 1.19, "iao_charge_in_the_clean_stack": 1.17}, {"atom": "Ga7", "bonds_angstrom": {"O189": 1.862, "O208": 1.866, "O214": 1.866, "O69": 1.884}, "bond_angles_degrees": [99.7, 102.9, 104.8, 108.6, 112.5, 125.5], "iao_charge": 1.07, "iao_charge_in_the_clean_stack": 1.09}, {"atom": "O68", "bonds_angstrom": {"Zn60": 1.964, "In40": 2.019, "In38": 2.067}, "bond_angles_degrees": [95.5, 101.2, 117.7], "iao_charge": -0.97, "iao_charge_in_the_clean_stack": -0.93}, {"atom": "Zn54", "bonds_angstrom": {"O62": 1.901, "O108": 2.0, "O205": 2.114, "O224": 2.127}, "bond_angles_degrees": [85.2, 93.7, 97.6, 120.1, 127.3, 134.3], "iao_charge": 1.52, "iao_charge_in_the_clean_stack": 1.52}, {"atom": "O61", "bonds_angstrom": {"Ga14": 1.872, "Ga11": 1.964, "Ga16": 2.016}, "bond_angles_degrees": [110.3, 118.8, 125.8], "iao_charge": -0.79, "iao_charge_in_the_clean_stack": -0.92}, {"atom": "Zn60", "bonds_angstrom": {"O106": 1.914, "O68": 1.964, "O88": 2.002, "O98": 2.061}, "bond_angles_degrees": [84.3, 88.9, 106.6, 109.5, 118.8, 142.7], "iao_charge": 1.49, "iao_charge_in_the_clean_stack": 1.5}], "distances_across_the_defect_angstrom": {"Ga16–Zn48": 3.42, "Zn48–In27": 4.22, "Ga16–In27": 5.2}, "new_bonds_angstrom": {"Ga16–O61": 2.02, "Zn54–O108": 2.0}, "broken_bonds_angstrom": {"Ga7–O68": 2.78, "Zn54–O61": 2.86, "Zn60–O62": 2.99}, "largest_move_of_a_host_atom_angstrom": {"within 5 Å": 1.34, "beyond": 0.89}, "included_correction_for_periodic_images_eV": 0.23}], "passivated_in_HSE06": [{"charge": "+2", "net_spin_moment_mu_B": 0, "atoms": [{"atom": "H246", "bonds_angstrom": {"O61": 0.994}, "iao_charge": 0.38}, {"atom": "F247", "bonds_angstrom": {"Ga16": 1.917, "In27": 2.294}, "bond_angles_degrees": [153.4], "iao_charge": -0.53}, {"atom": "Ga16", "bonds_angstrom": {"O62": 1.802, "O214": 1.827, "O128": 1.855, "F247": 1.917}, "bond_angles_degrees": [96.2, 96.8, 104.3, 111.1, 112.1, 130.5], "iao_charge": 1.1, "iao_charge_in_the_clean_stack": 0.98}, {"atom": "Zn48", "bonds_angstrom": {"O78": 1.903, "O125": 1.919, "O214": 1.934}, "bond_angles_degrees": [108.3, 114.6, 135.2], "iao_charge": 1.51, "iao_charge_in_the_clean_stack": 1.51}, {"atom": "In27", "bonds_angstrom": {"O89": 2.116, "O192": 2.195, "O232": 2.256, "F247": 2.294, "O121": 2.3, "O225": 2.304, "O221": 2.388}, "iao_charge": 1.21, "iao_charge_in_the_clean_stack": 1.17}, {"atom": "Zn54", "bonds_angstrom": {"O62": 1.974, "O205": 2.022, "O224": 2.08, "O108": 2.095}, "bond_angles_degrees": [82.3, 101.7, 105.4, 117.2, 117.3, 133.3], "iao_charge": 1.51, "iao_charge_in_the_clean_stack": 1.52}, {"atom": "O61", "bonds_angstrom": {"H246": 0.994, "Ga14": 1.889, "Ga11": 1.898}, "bond_angles_degrees": [103.0, 109.0, 136.2], "iao_charge": -0.73, "iao_charge_in_the_clean_stack": -0.92}], "distances_across_the_defect_angstrom": {"Ga16–Zn48": 2.98, "Zn48–In27": 4.04, "Ga16–In27": 4.1}, "new_bonds_angstrom": {"Ga16–F247": 1.92, "In27–F247": 2.29, "Zn54–O108": 2.1, "O61–H246": 0.99}, "broken_bonds_angstrom": {"Zn54–O61": 3.11}, "largest_move_of_a_host_atom_angstrom": {"within 5 Å": 0.71, "beyond": 0.27}, "included_correction_for_periodic_images_eV": 0.29, "near_atoms_angstrom": {"Ga16": [-0.08, -0.83, -0.47], "F247": [0.38, 0.98, -0.9], "O128": [-0.7, -0.48, 1.24], "O214": [1.63, -1.44, -0.22], "O62": [-1.4, -1.47, -1.52], "In37": [0.74, 0.34, 2.55], "Zn48": [2.75, 0.01, -0.84], "H246": [-0.94, -2.02, 1.89], "In32": [-2.87, 0.17, 1.28], "In27": [0.25, 2.88, -2.18], "O225": [-1.34, 1.51, -3.15], "Zn54": [-2.45, -2.81, -0.52], "O125": [2.61, 0.38, -2.72], "O121": [-1.55, 3.41, -0.86], "O221": [0.79, 3.77, -0.04], "O61": [-1.12, -2.91, 2.29], "O205": [-3.26, -1.81, 1.04], "O78": [3.68, 1.45, -0.01], "Zn58": [2.66, 3.1, -0.12], "O130": [1.5, -2.19, 3.28], "O192": [2.39, 3.33, -2.14], "O224": [-1.22, -4.48, -0.65], "Ga14": [0.5, -3.66, 2.9], "O65": [-2.88, -0.93, 3.6], "Ga11": [-2.88, -2.72, 2.97], "O232": [0.93, 2.45, -4.29], "O108": [-4.46, -3.05, -1.05], "O89": [-0.39, 4.81, -2.77]}}], "hydrogen's_vibrations_in_r²SCAN": {"charge": "+2", "stretches_with_only_that_bond's_atoms_moving_per_cm": [{"bond": "O61–H246", "length_angstrom": 1.001, "with_H": {"harmonic": 3001, "anharmonic_fundamental": 2562}, "with_D": {"harmonic": 2184, "anharmonic_fundamental": 1961}}]}, "higher_forms_with_the_passivant": {"charge +2": {"r²SCAN": [{"eV_higher": 0.26, "net_spin_moment_mu_B": 0, "new_bonds_angstrom": {"Ga16–O68": 2.09, "Ga16–F247": 1.94, "In27–F247": 2.34, "Zn48–O114": 2.3, "Zn54–O108": 2.12, "O128–H246": 1.02}, "broken_bonds_angstrom": {"Ga7–O68": 2.66, "Zn54–O61": 2.9}}, {"eV_higher": 0.48, "net_spin_moment_mu_B": 0, "new_bonds_angstrom": {"Ga16–F247": 1.92, "In27–F247": 2.23, "Zn48–O114": 2.21, "Zn54–O108": 2.23, "O130–H246": 0.98}, "broken_bonds_angstrom": {"Zn54–O61": 2.57, "Zn56–O130": 2.87}}, {"eV_higher": 0.53, "net_spin_moment_mu_B": 0, "new_bonds_angstrom": {"Ga16–F247": 1.95, "In27–F247": 2.24, "Zn54–O108": 2.11, "O61–H246": 0.99}, "broken_bonds_angstrom": {"Zn44–O89": 2.58, "Zn54–O61": 3.03}}]}}, "charges_tried_and_not_held_with_the_passivant": {"r²SCAN": {"0": "an electron lay in the stack's own empty states, wholly or in part"}}, "run_times": ["r²SCAN relaxation in our DFT code, 30 runs (244 to 246 atoms): 93 to 452 s each on 16 vCPUs (AMD EPYC, Intel Xeon, Intel Xeon Platinum 8488C).", "search of the defect's forms with the learned potential PET-MAD, 4 runs (244 to 246 atoms): 281 to 507 s each on 16 vCPUs (AMD EPYC, Intel Xeon).", "r²SCAN single point with a search for lower states in our DFT code, 5 runs (244 to 246 atoms): 126 to 448 s each on 16 vCPUs (AMD EPYC).", "r²SCAN rough single points on the proposed forms in our DFT code, 13 runs (244 to 246 atoms): 40 to 364 s each on 16 vCPUs (AMD EPYC, Intel Xeon).", "relaxations with a learned potential, and not DFT, 8 runs (244 to 246 atoms): 5 to 18 s each on one shared H100.", "HSE06 relaxation in our DFT code, 5 runs (244 to 245 atoms): 17 to 41 s each on one H200.", "HSE06 single point with a search for lower states in our DFT code, 3 runs (244 to 245 atoms): 33 to 58 s each on one H200.", "HSE06 single point with a search for lower states in our DFT code, 2 runs (244 atoms): 35 to 36 s each on one H100.", "HSE06 relaxation in our DFT code (246 atoms): 375 s on 16 vCPUs (AMD EPYC).", "HSE06 single point with a search for lower states in our DFT code (246 atoms): 707 s on 32 vCPUs (AMD EPYC).", "HISS single point with a search for lower states in our DFT code (244 atoms): 50 s on one H100.", "HISS single point with a search for lower states in our DFT code, 3 runs (244 to 245 atoms): 59 to 73 s each on one H200.", "TASK single point with a search for lower states in our DFT code (244 atoms): 13 s on one H100.", "TASK single point with a search for lower states in our DFT code, 3 runs (244 to 245 atoms): 119 to 275 s each on 16 vCPUs (AMD EPYC, Intel Xeon).", "HISS single point with a search for lower states in our DFT code (246 atoms): 764 s on 32 vCPUs (AMD EPYC).", "r²SCAN displacements of hydrogen in our DFT code (246 atoms): 339 s on 16 vCPUs (Intel Xeon)."]}